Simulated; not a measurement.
{"formula": "C10H10Cd2N4O10", "space_group": "P2_1/c", "property": "relaxed structure and formation energy", "method": {"name": "r²SCAN+rVV10", "program": "dft", "known_error": "On molecular and organic crystals with hydrogen in our tests, none with a Hubbard U, it put 14 formation energies 0.1 eV per atom below their measured enthalpies, and made volumes 5% too small, on average. Its competing phases and elements may have used any of our builds. Put on one zero, their energies agreed within 0.13 meV per atom in nine of ten, but about one magnetic run in fifty ended in another state."}, "notes": ["The hull is built from a list of measured and predicted phases of these elements, in the same method. Most of those were relaxed by a learned potential and then loosely by DFT, which in a few left the potential's cell as it was.", "The formation energy leaves out zero-point energy, which matters with so much hydrogen, and in our tests those of compounds rich in N–H bonds lay 0.06 to 0.19 eV per atom below their measured enthalpies.", "An organic compound can lie far above the hull and still keep, since its bonds change only over high barriers.", "The groups are judged by their atoms' distances, and leave out bonds to metals.", "A label such as C1 counts that element's sites, in the structure's order.", "The formation energy is relative to hcp Cd, graphite, O₂ molecules, N₂ molecules and H₂ molecules.", "The gap in r²SCAN+rVV10 is typically 20 to 30% too narrow, by our tests."], "caution": "Some of these results are doubtful; see the notes after them.", "structure": {"cell": {"a": 10.259, "b": 6.246, "c": 13.827, "beta": 127.7}, "sites": [["Cd", "4e", 0.2222, 0.1699, 0.187], ["C", "4e", 0.0135, 0.0501, 0.4551], ["C", "4e", 0.3102, 0.7182, 0.4611], ["C", "4e", 0.4454, 0.2331, 0.4932], ["C", "4e", 0.4143, 0.709, 0.6845], ["C", "4e", 0.4276, 0.7305, 0.5854], ["O", "4e", 0.0496, 0.5221, 0.71], ["O", "4e", 0.052, 0.0425, 0.6454], ["O", "4e", 0.0998, 0.2165, 0.4889], ["O", "4e", 0.2736, 0.6713, 0.6579], ["O", "4e", 0.4558, 0.2286, 0.7076], ["N", "4e", 0.4205, 0.2382, 0.3879], ["N", "4e", 0.3929, 0.7595, 0.9136], ["H", "4e", 0.0137, 0.5168, 0.7613], ["H", "4e", 0.0184, 0.1255, 0.8561], ["H", "4e", 0.1791, 0.694, 0.4054], ["H", "4e", 0.354, 0.2094, 0.5072], ["H", "4e", 0.3426, 0.7524, 0.8229]], "relaxed_in": "r²SCAN+rVV10", "before_relaxation": {"source": "a measured one from the Crystallography Open Database", "space_group": "P2_1/c", "cell": {"a": 10.026, "b": 6.927, "c": 13.928, "beta": 127.63}, "sites": [["Cd", "4e", 0.2199, 0.192, 0.1789], ["C", "4e", 0.0078, 0.0481, 0.4531], ["C", "4e", 0.3547, 0.6968, 0.4492], ["C", "4e", 0.3951, 0.1929, 0.4725], ["C", "4e", 0.4116, 0.6334, 0.6536], ["C", "4e", 0.4506, 0.699, 0.5725], ["O", "4e", 0.046, 0.5084, 0.6959], ["O", "4e", 0.0584, 0.0365, 0.6456], ["O", "4e", 0.0871, 0.2036, 0.4834], ["O", "4e", 0.2679, 0.5641, 0.6062], ["O", "4e", 0.4727, 0.1481, 0.7339], ["N", "4e", 0.3926, 0.2293, 0.3788], ["N", "4e", 0.4569, 0.7345, 0.9244], ["H", "4e", 0.0007, 0.5196, 0.7308], ["H", "4e", 0.0109, 0.0786, 0.867], ["H", "4e", 0.2433, 0.6569, 0.3942], ["H", "4e", 0.3042, 0.1439, 0.4669], ["H", "4e", 0.4299, 0.7203, 0.8532]]}}, "values": {"formation_energy_eV_per_atom": -0.716, "energy_above_hull_meV_per_atom": 128, "cohesive_energy_eV_per_atom": 4.9, "band_gap_eV": 3.5, "gap_is_direct": false, "least_direct_gap_eV": 3.55, "density_g_per_cm3": 2.7, "volume_Å3_per_atom": 9.74, "magnetic_order": "none", "covalent_groups_of_non_metals_per_formula_unit": {"C2O4": 1, "C4H3N2O2": 2, "H2O": 2}, "dimensions_of_bonding": 2, "is_polar": false, "nearest_neighbours_Å": {"O–H": 0.98, "N–H": 1.02, "C–H": 1.08, "C–O": 1.26, "C–N": 1.32, "C–C": 1.37, "Cd–N": 2.26}, "neighbours": {"Cd": "1 N at 2.26 Å and 5 O (1 at 2.29 and 4 at 2.32 Å)", "C1 and C4": "2 O at 1.26 to 1.28 Å (123 to 125° apart) and 1 C at 1.46 to 1.56 Å", "C2": "1 H at 1.08 Å, 1 N at 1.36 Å and 1 C at 1.37 Å (N–C–C 106°)", "C3": "1 H at 1.08 Å and 2 N at 1.32 and 1.35 Å (N–C–N 110°)", "C5": "2 C at 1.37 and 1.46 Å and 1 N at 1.38 Å", "O1": "2 H at 0.98 Å (109° apart) and 1 Cd at 2.32 Å", "O2, O3, O4 and O5": "1 C at 1.26 to 1.28 Å and 1 Cd at 2.29 to 2.32 Å (C–O–Cd 116 to 118°)", "N1": "2 C at 1.32 and 1.38 Å (107° apart) and 1 Cd at 2.26 Å", "N2": "1 H at 1.02 Å and 2 C at 1.35 and 1.36 Å (C–N–C 108°)", "H1 and H2": "1 O at 0.98 Å, facing 1 O at 1.78 to 1.79 Å (O–H···O 161 to 173°)", "H3 and H4": "1 C at 1.08 Å", "H5": "1 N at 1.02 Å, facing 1 O at 2.00 Å (N–H···O 166°)"}, "lowest_mixture_of_other_formulas": [{"formula": "NH4CH2O2N", "space_group": "Ibam", "share_of_atoms": 0.382, "formation_energy_eV_per_atom": -0.731, "structure_is_from": "the Materials Project"}, {"formula": "CdCO3", "space_group": "R-3c", "share_of_atoms": 0.278, "formation_energy_eV_per_atom": -1.547, "structure_is_from": "the Materials Project"}, {"formula": "C", "share_of_atoms": 0.174}, {"formula": "NH4HCO3", "space_group": "Pccn", "share_of_atoms": 0.139, "formation_energy_eV_per_atom": -0.965, "structure_is_from": "the Materials Project"}, {"formula": "N2", "space_group": "P4_2/mnm", "share_of_atoms": 0.028, "formation_energy_eV_per_atom": -0.047, "structure_is_from": "the Materials Project"}], "energy_above_that_mixture_meV_per_atom": 128}, "measured": ["The calculation began from the structure of COD 2018548 (Yin et al., Acta Crystallographica C, 2012, doi:10.1107/S0108270112023153).", "Measured: volume 10.64 Å³/atom (296 K, diffraction)."], "notes_on_the_results": {"notes": ["DFT reaches this structure both by itself and after a learned potential has taken the relaxation's first steps. No distortion of lower symmetry was looked for, except any that an order of spins or orbitals brings, so the crystal may be unstable against one.", "The crystal's relaxation moved far from the starting structure.", "Its volume ends 8% smaller and its cell's b ends 10% shorter than in the measured structure from which it began. The calculation leaves out thermal and zero-point expansion.", "The strongest bonds, judged by their lengths, form layers, and the shortest contact between those is O–H at 1.79 Å. Between atoms other than H it is O–O at 2.77 Å.", "No moments survive from a start with parallel spins.", "The band gap is indirect, from Γ to the zone-boundary point k = (0.5, 0.5, 0). The least direct gap lies at a point near k = (0.53, 0.37, −0.15). Here k is in the reciprocal axes of the conventional cell."]}, "run_times": {"relaxation_and_ground_state": ["The learned potential PET-MAD, first guess at the structure, which DFT may not use (72 atoms): 38 s on 4 vCPUs (AMD EPYC).", "r²SCAN+rVV10 single point, 2 runs (72 atoms, 18 k-points, spin-polarised): 17 s each on 16 vCPUs (AMD EPYC).", "r²SCAN+rVV10 relaxation, 5 runs (72 atoms): from 13 s (18 k-points, 2 steps) to 64 s (18 k-points, 20 steps) on 16 vCPUs (AMD EPYC), summing to 2.8 min.", "r²SCAN+rVV10 single point with band energies, 2 runs (72 atoms, 18 k-points): 27 s (bands at 36 k-points) and 32 s (bands at 46 k-points) on 16 vCPUs (AMD EPYC).", "Together these used 71 vCPU-minutes."]}}